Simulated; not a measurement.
{"formula": "ErBi2O4Cl", "space_group": "P4/mmm", "property": "surface energy and band edges", "of": {"face": "(1 0 2)", "termination": "O, with O at 0.31 Å and Bi at 0.73 Å beneath it as cut"}, "method": {"name": "r²SCAN on a slab, with HSE06 for the band edges that are marked so", "program": "our DFT code", "known_error": "In our tests on ten faces, ionisation energies were on average 0.4 eV off in HSE06 and 0.8 in r²SCAN, and up to 1.1 and 1.7 too low (MgO), and seven faces' affinities 0.3 and 0.4 eV off on average, and up to 0.9 and 1.2; the surface energy is untested."}, "notes": ["The cut breaks 8.8 Bi–Cl (3.38 Å), 4.4 Bi–O (2.22 Å) and 4.4 Er–O (2.35 Å) bonds per nm², for the two new faces together.", "The band edges leave out the 4f levels of Er, which may really lie in the gap and set the ionisation energy or the affinity.", "The slab is bare and stoichiometric. A learned potential (PET-OMat) chose its cut and starting positions, from which r²SCAN relaxed it, with its middle held. A reconstruction may have been missed.", "The remaining notes are on the crystal's structure and ground state.", "Er is calculated as trivalent, with its 4f electrons held in the core, so their moment and levels are left out. Its PAW file is pslibrary's, regenerated with an added f projector that was set by agreement with VASP.", "The gap in r²SCAN is typically 20 to 30% too narrow, by our tests.", "With spin–orbit coupling a gap in r²SCAN is usually too narrow, so it needn't be nearer the real one than the gap without.", "The ground state's values with spin–orbit coupling are our DFT code's without it, plus the changes that VASP finds in r²SCAN, since our DFT code can't add it with our PAW files that hold 4f electrons in the core."], "caution": "Some of these results are doubtful; see the notes after them.", "structure": {"cell": {"a": 3.84, "c": 8.956}, "sites": [["Er", "1a", 0, 0, 0], ["Bi", "2h", 0.5, 0.5, 0.2761], ["O", "4i", 0, 0.5, 0.1513], ["Cl", "1b", 0, 0, 0.5]], "relaxed_in": "r²SCAN", "starting_structure": "a measured one from the Crystallography Open Database", "slab": {"atoms": 48, "thickness_A": 17.5, "surface_cell": {"a": 3.84, "b": 11.8, "gamma": 90.0}}}, "values": {"surface_energy_J_per_m2": 0.61, "ionisation_energy_eV": 6.03, "electron_affinity_eV": 4.11, "ionisation_energy_hse06_eV": 6.43, "electron_affinity_hse06_eV": 3.98, "gap_at_face_eV": 1.92, "tensile_surface_stress_averaged_over_directions_N_per_m": 1.1, "outer_atoms_move_out_from_slab_middle_A": {"O": -0.24}}, "ground_state": {"method": "r²SCAN", "program": "our DFT code", "energy_above_hull_meV_per_atom": 0, "magnetic_order_without_4f_moments": "none"}, "notes_on_the_results": {"notes": ["The surface stress isn't converged with thickness: a thinner slab gives 0.8 N/m.", "The values leave out spin–orbit coupling, which takes the crystal's gap from 1.92 to 1.76 eV, and can move both band edges.", "The remaining notes are on the crystal's structure and ground state.", "The ground state's band edges weren't searched for again with spin–orbit coupling, so its gap with that may be too wide."]}, "run_times": {"this_property": ["The learned potential PET-OMat, first guess at the structure, which DFT may not use (8 atoms): 14 s on 4 vCPUs (AMD EPYC).", "The learned potential PET-OMat, screening and relaxations of candidate slabs, 3 runs (at most 128 atoms): from 45 s (1 face) to 4.8 min (13 faces) on 16 vCPUs (AMD EPYC), summing to 7.3 min.", "Our DFT code, r²SCAN relaxation in a fixed cell, 6 runs (cell with vacuum): from 14 s (32 atoms, 9 k-points, 5 steps) to 65 s (72 atoms, 6 k-points, 8 steps) on 16 vCPUs, summing to 3.1 min.", "Our DFT code, r²SCAN single point, 8 runs: from 8 s (8 atoms, 108 k-points) to 50 s (48 atoms, 16 k-points, cell with vacuum) on 4 vCPUs (AMD EPYC), summing to 3.3 min.", "Our DFT code, r²SCAN single point, 3 runs (cell with vacuum): from 23 s (48 atoms, 12 k-points) to 39 s (72 atoms, 8 k-points) on 16 vCPUs (AMD EPYC), summing to 85 s.", "Our DFT code, r²SCAN single point with band energies, 3 runs (cell with vacuum): from 34 s (48 atoms, 16 k-points, bands at 17 k-points) to 85 s (72 atoms, 8 k-points, bands at 18 k-points) on 16 vCPUs (AMD EPYC), summing to 2.6 min.", "Our DFT code, r²SCAN single point with band energies, 2 runs (8 atoms, bands at 1 k-point): 6 s (72 k-points) and 6 s (64 k-points) on 4 vCPUs (AMD EPYC).", "Our DFT code, HSE06 single point with band energies (8 atoms, 72 k-points, bands at 2 k-points): 39 s on 16 vCPUs (AMD EPYC).", "Our DFT code, HSE06 single point, 2 runs (32 atoms, cell with vacuum): 2.5 min (9 k-points) and 20 min (8 k-points) on 16 vCPUs (AMD EPYC).", "Together these used 10 vCPU-hours.", "These runs were for 3 cuts of its faces together."]}}